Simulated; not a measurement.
{"formula": "ScHfCu4", "space_group": "P4/mmm", "property": "optical response and colour of a metal", "method": {"name": "r²SCAN", "program": "dft", "known_error": "In our tests on 21 metals, its reflectance near 633 nm missed the measured one by 4 percentage points in the median, but by 19 to 28 in copper, TiN and AuAl₂, and in an earlier test by 38 in VN."}, "notes": ["The spectrum is that of independent particles, without local fields or spin–orbit coupling. The free electrons' damping isn't calculated, but taken as 0.1 eV. The transitions between bands are smeared by 0.1 eV, and their lifetimes, which would smooth peaks and dips, are left out.", "A reflectance is a flat surface's at normal incidence, and the colour is that of its mirror reflection in daylight. They and ε are means over polarisations. The film is free-standing and has that mean ε, and the sunlight is AM1.5G. The sphere is far smaller than the wavelength, and a value for a range is a mean over photon energy.", "r²SCAN puts the filled d bands of Cu too high, so any transitions from them begin too low, in a true metal by some tenths of an eV. These are the figures of the magnetic order that is given, and can change much with that order. The plasma energy and colour can be far off if the moments are false.", "The lowest plasmon is taken as the first energy at which ε₁ rises through zero with an ε₂ under 2, or under 5 if that zero is sharp. The strongest peak of energy loss can lie far higher. Over 8 eV ε₁ often grazes zero, so the plasmon can be many eV wide, and another zero could have counted. Its energy hasn't been tested against measurement."], "caution": "The crystal's structure or ground state is in some doubt; see the notes after the results.", "values": {"unscreened_plasma_energy_of_free_electrons_eV": 3.76, "least_unscreened_plasma_energy_over_polarisations_eV": 2.29, "polarisation_of_plasmon_and_onset": "across c", "lowest_plasmon_eV": 13.19, "interband_onset_eV": null, "reflectance_percent": {"450 nm": 50, "550 nm": 50, "633 nm": 50, "650 nm": 50}, "permittivity_at_633_nm": {"ε1": 6.2, "ε2": 21}, "interband_ε2": {"0.5 eV": 20, "0.75 eV": 18, "1 eV": 23, "1.25 eV": 19, "1.5 eV": 18, "2 eV": 21, "3 eV": 12, "5 eV": 12}, "colour_CIELAB": {"L*": 76, "a*": 0, "b*": 0, "C*": 0}, "sunlight_absorbed_by_an_opaque_piece_percent": 49, "daylight_through_a_10_nm_film_percent": 23, "width_of_hyperbolic_range_eV": 0.0, "absorption_of_a_small_sphere_in_water_um2_per_um3": {"400 to 700 nm": 14, "700 to 1350 nm": 5.6}, "mean_interband_ε2_from_800_to_2500_nm": 20}, "structure": {"cell": {"a": 3.271, "c": 8.319}, "sites": [["Sc", "1a", 0, 0, 0], ["Hf", "1d", 0.5, 0.5, 0.5], ["Cu", "2g", 0, 0, 0.3244], ["Cu", "2h", 0.5, 0.5, 0.1752]], "relaxed_in": "r²SCAN", "starting_structure": "a calculated one from the Open Quantum Materials Database"}, "ground_state": {"method": "r²SCAN", "program": "dft", "energy_above_hull_meV_per_atom": 17, "magnetic_order": "ferromagnetic", "kind_of_order_is_decided_in_this_method": false}, "notes_on_the_results": {"notes": ["The free electrons' plasma energy is 3.76 eV (4.3 across c and 2.3 along c). The plasmon is given for light polarised across c, where the crystal conducts best. That polarisation's ε₁ first rises through zero at 0.89 eV, but with an ε₂ of 18 that is too damped to count as a plasmon. The lowest zero that is sharp, or has little loss, is the plasmon at 13.19 eV.", "Up to 8 eV, the mean ε₂ of the transitions between bands has local peaks of 23 at 1.0 eV, 21 at 1.9 eV and 14 at 4.4 eV. For light polarised across c, the ε₂ of the transitions between bands is already over 1 at 0.3 eV, the lowest energy that is looked at, so no onset is given. A clear window, in which it stays under 1 just above the plasmon, is looked for only where the plasmon lies under 5 eV.", "At 633 nm, by axis, ε is 7.0 + 17i across c and 4.7 + 28i along c. Depending on the polarisation, it reflects 47% across c and 57% along c, a contrast of 10 points.", "The absorption of a small sphere of it in water has no strong, clear peak between 0.5 and 5 eV, but rises to 47 μm² per μm³ by 5 eV. The sphere's plasmon needs ε₁ near −3.5 and a small ε₂.", "From 2.57 eV to 3.27 eV, ε₁ is negative for one polarisation and positive for another, and that is the widest of several such stretches. But to count as hyperbolic it has to be larger in size than ε₂ in both, and no such range is 0.05 eV wide. Within that stretch it comes nearest at 3.10 eV, where ε is 3.9 + 12i across c and −3.0 + 9.0i along c.", "The remaining notes are on the crystal's structure and ground state.", "The magnetic order is undecided, since a rougher run with opposed spins, which are slight within the atomic spheres, ended near or below parallel spins and wasn't followed up. DFT often gives a metal weak moments that the real one lacks, so this one's may not be real."]}, "run_times": {"this_property": ["r²SCAN single point with independent-particle optics (6 atoms, 968 k-points, 484-point k-mesh for the optics, 95 bands, k·p interpolation between the k-points, spin-polarised): 82 s on 4 vCPUs (AMD EPYC)."]}}